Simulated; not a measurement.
{"formula": "MgNb4Ru5", "space_group": "P4/mmm", "property": "magnetic moments under pressure", "method": {"name": "r²SCAN, from cells of slightly less and more volume with the shape and atoms relaxed, at 0 K", "program": "dft", "known_error": "In our tests of r²SCAN on three strongly magnetic metals, the net moment's fall with pressure was within 12% of the measured one in two of them, but three times too small in YFe₂, and in 29 crystals whose d ln m/d ln V was 1 or more, another meta-GGA found no magnetic order in half, and typically differed by a factor of two in the rest."}, "notes": ["The remaining notes are on the crystal's structure and ground state.", "r²SCAN can give a metal moments that are too large, or that the real one lacks, and can choose the wrong order."], "caution": "The crystal's structure or ground state is in some doubt; see the notes after the results.", "values": {"log_moment_slope_with_log_volume": 7.13, "hydrostatic_bulk_modulus_GPa": 197}, "structure": {"cell": {"a": 3.161, "c": 15.715}, "sites": [["Mg", "1a", 0, 0, 0], ["Nb", "2g", 0, 0, 0.1951], ["Nb", "2g", 0, 0, 0.3996], ["Ru", "1d", 0.5, 0.5, 0.5], ["Ru", "2h", 0.5, 0.5, 0.1073], ["Ru", "2h", 0.5, 0.5, 0.3003]], "relaxed_in": "r²SCAN", "starting_structure": "a calculated one from the Alexandria database"}, "ground_state": {"method": "r²SCAN", "program": "dft", "energy_above_hull_meV_per_atom": 52, "magnetic_order": "ferromagnetic", "kind_of_order_is_decided_in_this_method": false}, "notes_on_the_results": {"notes": ["With 2% less and more volume (steps of 0.02 in ln V), and the shape and atoms relaxed, in the same magnetic order, the pressure changes by +4.15 and −3.72 GPa, which is a bulk modulus of 197 GPa. Each 1% of volume changes a by 0.33% and c by 0.35%.", "The integral of the spin density's size, which is 0.10 μB per atom, changes by −14.89% when squeezed and by +13.65% when stretched, so d ln m/d ln V is 7.13. The net moment changes by −0.105 and +0.094 μB per formula unit.", "The remaining notes are on the crystal's structure and ground state.", "The magnetic order is undecided, since the lowest states are too close to rank with confidence.", "The ground state leaves out spin–orbit coupling, which is strong on Ru, and can change or remove the moments, and with them the order and any gap."]}, "run_times": {"this_property": ["r²SCAN relaxation in a fixed cell, 7 runs (10 atoms, 576 k-points, spin-polarised): from 12 s (1 step) to 60 s (5 steps) on 16 vCPUs, summing to 3.5 min."]}}